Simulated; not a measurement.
{"material": "amorphous Hf₀.₆Ga₀.₄O₁.₈ on GaN", "family": "amorphous insulators on GaN and silicon carbide", "design": {"channel": "GaN", "host": "Hf", "guest": "Ga", "share": 0.4, "nitrogen": 0}, "what": "one periodic stack of amorphous Hf₀.₆Ga₀.₄O₁.₈ and GaN(0001), with two interfaces", "formula": "Ga136Hf24H18N120O81", "method": "Quenched from the melt with the learned potential PET-MAD, and partly relaxed in r²SCAN with the channel's inner planes held. The barriers use this stack's line-up, HSE06 edges for the channel, and dielectric-dependent PBE0 edges for the vibrating glass. The channel is two mirrored halves, whose backs are capped with hydrogen and face each other across a gap.", "check_against_measurements": {"summary": "Barriers for holes were compared with 18 photoemission values from three groups, mostly of simple oxides on GaN. A change of insulator within one group's values was 0.63 eV off, against 1.03 eV for predicting no change, but among the metal oxides alone it was hardly better than predicting no change. Barriers for electrons failed the same check (1.6 eV off, no better than no change), and oxynitrides, the interface's own dipole and the other properties are unchecked.", "properties": {"barrier for holes": {"bar": "missed, with an error in a change of 0.63 eV, where 0.5 was allowed and predicting no change gives 1.03", "least_change_taken_as_resolved": "0.65 eV"}}, "failed": {"barrier for electrons": "an error in a change of 1.63 eV, against a bar of 0.50 and 1.60 for predicting no change"}}, "caveats": ["The hybrid's gaps of these glasses can miss those of real films by about 2 eV either way. Silica's is 9.9 eV against a measured 8.9 (Afanas'ev and Stesmans, 2000), and MgO's barriers on GaN are 2.3 eV for holes and 0.1 for electrons, against a measured 1.2 and 2.8 (Supardan and colleagues, 2019)."], "caution": "Some of these results are doubtful; see the notes after them.", "against_photoemission": "This very pair wasn't compared. In the check's HfO₂ on GaN, the barrier for holes is 0.31 eV above the median of 2 series of measurements (whose values span 1.3 eV). This design may miss by another amount.", "quench_ps": 13.8, "barriers_ev": {"electrons": 1.114, "holes": 1.506}, "r2scan_gap_at_one_k_point_ev": 2.329, "largest_force_left_ev_angstrom": 0.069, "structure_from_learned_potential": {"lattice_angstrom": [[9.567, 5.524, 0.0], [-9.567, 5.524, 0.0], [0.0, 0.0, 46.102]], "sites_fractional": [["Ga", 0.0021, 0.4989, 0.6069], ["Ga", 0.1682, 0.8395, 0.6091], ["Ga", 0.0024, 0.0066, 0.6111], ["Ga", 0.1694, 0.3344, 0.6064], ["Ga", 0.3307, 0.6664, 0.6064], ["Ga", 0.3358, 0.1677, 0.6085], ["Ga", 0.5025, 0.4983, 0.6085], ["Ga", 0.6668, 0.8307, 0.6072], ["Ga", 0.5038, 0.0013, 0.6083], ["Ga", 0.671, 0.3341, 0.6095], ["Ga", 0.8385, 0.667, 0.6095], ["Ga", 0.8333, 0.1663, 0.6075], ["N", 0.1656, 0.6702, 0.5942], ["N", 0.3391, 0.0032, 0.5946], ["N", 0.1694, 0.1664, 0.5943], ["N", 0.3383, 0.5026, 0.5944], ["N", 0.5004, 0.8331, 0.5943], ["N", 0.5036, 0.3327, 0.595], ["N", 0.6701, 0.6647, 0.5949], ["N", 0.8341, 0.9988, 0.5952], ["N", 0.6683, 0.1684, 0.5945], ["N", 0.8348, 0.5002, 0.5948], ["N", 0.9982, 0.8374, 0.5956], ["N", 0.0001, 0.3322, 0.5933], ["Ga", 0.1662, 0.6676, 0.552], ["Ga", 0.3342, 0.0004, 0.5524], ["Ga", 0.1667, 0.1657, 0.5523], ["Ga", 0.3345, 0.5004, 0.552], ["Ga", 0.5002, 0.8337, 0.552], ["Ga", 0.5005, 0.3329, 0.5525], ["Ga", 0.6674, 0.6661, 0.5525], ["Ga", 0.8343, 0.9998, 0.5525], ["Ga", 0.6667, 0.1671, 0.5523], ["Ga", 0.833, 0.5, 0.5524], ["Ga", 0.9994, 0.8341, 0.553], ["Ga", 0.9997, 0.3331, 0.5516], ["N", 0.0, 0.5, 0.5384], ["N", 0.1667, 0.8333, 0.5384], ["N", 0.0, 0.0, 0.5384], ["N", 0.1667, 0.3333, 0.5384], ["N", 0.3333, 0.6667, 0.5384], ["N", 0.3333, 0.1667, 0.5384], ["N", 0.5, 0.5, 0.5384], ["N", 0.6667, 0.8333, 0.5384], ["N", 0.5, 0.0, 0.5384], ["N", 0.6667, 0.3333, 0.5384], ["N", 0.8333, 0.6667, 0.5384], ["N", 0.8333, 0.1667, 0.5384], ["Ga", 0.0, 0.5, 0.4959], ["Ga", 0.1667, 0.8333, 0.4959], ["Ga", 0.0, 0.0, 0.4959], ["Ga", 0.1667, 0.3333, 0.4959], ["Ga", 0.3333, 0.6667, 0.4959], ["Ga", 0.3333, 0.1667, 0.4959], ["Ga", 0.5, 0.5, 0.4959], ["Ga", 0.6667, 0.8333, 0.4959], ["Ga", 0.5, 0.0, 0.4959], ["Ga", 0.6667, 0.3333, 0.4959], ["Ga", 0.8333, 0.6667, 0.4959], ["Ga", 0.8333, 0.1667, 0.4959], ["N", 0.1667, 0.6667, 0.482], ["N", 0.3333, 1.0, 0.482], ["N", 0.1667, 0.1667, 0.482], ["N", 0.3333, 0.5, 0.482], ["N", 0.5, 0.8333, 0.482], ["N", 0.5, 0.3333, 0.482], ["N", 0.6667, 0.6667, 0.482], ["N", 0.8333, 1.0, 0.482], ["N", 0.6667, 0.1667, 0.482], ["N", 0.8333, 0.5, 0.482], ["N", 0.0, 0.8333, 0.482], ["N", 1.0, 0.3333, 0.482], ["Ga", 0.1667, 0.6667, 0.4396], ["Ga", 0.3333, 1.0, 0.4396], ["Ga", 0.1667, 0.1667, 0.4396], ["Ga", 0.3333, 0.5, 0.4396], ["Ga", 0.5, 0.8333, 0.4396], ["Ga", 0.5, 0.3333, 0.4396], ["Ga", 0.6667, 0.6667, 0.4396], ["Ga", 0.8333, 1.0, 0.4396], ["Ga", 0.6667, 0.1667, 0.4396], ["Ga", 0.8333, 0.5, 0.4396], ["Ga", 0.0, 0.8333, 0.4396], ["Ga", 1.0, 0.3333, 0.4396], ["N", 0.0, 0.5, 0.4257], ["N", 0.1667, 0.8333, 0.4257], ["N", 0.0, 0.0, 0.4257], ["N", 0.1667, 0.3333, 0.4257], ["N", 0.3333, 0.6667, 0.4257], ["N", 0.3333, 0.1667, 0.4257], ["N", 0.5, 0.5, 0.4257], ["N", 0.6667, 0.8333, 0.4257], ["N", 0.5, 0.0, 0.4257], ["N", 0.6667, 0.3333, 0.4257], ["N", 0.8333, 0.6667, 0.4257], ["N", 0.8333, 0.1667, 0.4257], ["Ga", 0.0, 0.5, 0.3833], ["Ga", 0.1667, 0.8333, 0.3833], ["Ga", 0.0, 0.0, 0.3833], ["Ga", 0.1667, 0.3333, 0.3833], ["Ga", 0.3333, 0.6667, 0.3833], ["Ga", 0.3333, 0.1667, 0.3833], ["Ga", 0.5, 0.5, 0.3833], ["Ga", 0.6667, 0.8333, 0.3833], ["Ga", 0.5, 0.0, 0.3833], ["Ga", 0.6667, 0.3333, 0.3833], ["Ga", 0.8333, 0.6667, 0.3833], ["Ga", 0.8333, 0.1667, 0.3833], ["N", 0.1667, 0.6667, 0.3694], ["N", 0.3333, 1.0, 0.3694], ["N", 0.1667, 0.1667, 0.3694], ["N", 0.3333, 0.5, 0.3694], ["N", 0.5, 0.8333, 0.3694], ["N", 0.5, 0.3333, 0.3694], ["N", 0.6667, 0.6667, 0.3694], ["N", 0.8333, 1.0, 0.3694], ["N", 0.6667, 0.1667, 0.3694], ["N", 0.8333, 0.5, 0.3694], ["N", 0.0, 0.8333, 0.3694], ["N", 1.0, 0.3333, 0.3694], ["H", 0.3333, 1.0, 0.3472], ["H", 0.1667, 0.1667, 0.3472], ["H", 0.3333, 0.5, 0.3472], ["H", 0.5, 0.8333, 0.3472], ["H", 0.6667, 0.6667, 0.3472], ["H", 0.6667, 0.1667, 0.3472], ["H", 0.8333, 0.5, 0.3472], ["H", 0.0, 0.8333, 0.3472], ["H", 1.0, 0.3333, 0.3472], ["Ga", 0.9945, 0.4965, 0.9998], ["Ga", 0.1643, 0.8303, 0.9997], ["Ga", 0.9966, 0.0002, 0.0004], ["Ga", 0.1634, 0.3299, 0.001], ["Ga", 0.3262, 0.6642, 0.0006], ["Ga", 0.3304, 0.1619, 0.0007], ["Ga", 0.4974, 0.499, 0.0012], ["Ga", 0.6639, 0.8284, 0.0002], ["Ga", 0.4971, 0.9993, 0.9991], ["Ga", 0.6639, 0.3309, 0.9991], ["Ga", 0.8315, 0.6613, 0.0012], ["Ga", 0.8265, 0.1629, 0.9987], ["N", 0.1613, 0.6639, 0.0145], ["N", 0.3302, 0.9958, 0.0143], ["N", 0.1644, 0.1644, 0.0145], ["N", 0.3296, 0.4985, 0.0142], ["N", 0.4969, 0.8304, 0.0125], ["N", 0.4963, 0.3312, 0.0133], ["N", 0.6646, 0.6642, 0.0147], ["N", 0.8285, 0.9976, 0.0137], ["N", 0.6634, 0.1637, 0.014], ["N", 0.8294, 0.4947, 0.0146], ["N", 0.9983, 0.8332, 0.013], ["N", 0.9949, 0.3283, 0.0128], ["Ga", 0.1659, 0.6664, 0.0564], ["Ga", 0.3332, 0.9992, 0.0563], ["Ga", 0.1666, 0.1663, 0.0565], ["Ga", 0.3331, 0.5, 0.0565], ["Ga", 0.4998, 0.8334, 0.0557], ["Ga", 0.5, 0.333, 0.056], ["Ga", 0.6666, 0.6667, 0.0566], ["Ga", 0.8327, 0.0001, 0.0561], ["Ga", 0.6664, 0.1663, 0.0559], ["Ga", 0.8328, 0.4988, 0.0564], ["Ga", 0.0003, 0.8336, 0.056], ["Ga", 0.9988, 0.3325, 0.0558], ["N", 0.0, 0.5, 0.0702], ["N", 0.1667, 0.8333, 0.0702], ["N", 0.0, 0.0, 0.0702], ["N", 0.1667, 0.3333, 0.0702], ["N", 0.3333, 0.6667, 0.0702], ["N", 0.3333, 0.1667, 0.0702], ["N", 0.5, 0.5, 0.0702], ["N", 0.6667, 0.8333, 0.0702], ["N", 0.5, 0.0, 0.0702], ["N", 0.6667, 0.3333, 0.0702], ["N", 0.8333, 0.6667, 0.0702], ["N", 0.8333, 0.1667, 0.0702], ["Ga", 0.0, 0.5, 0.1127], ["Ga", 0.1667, 0.8333, 0.1127], ["Ga", 0.0, 0.0, 0.1127], ["Ga", 0.1667, 0.3333, 0.1127], ["Ga", 0.3333, 0.6667, 0.1127], ["Ga", 0.3333, 0.1667, 0.1127], ["Ga", 0.5, 0.5, 0.1127], ["Ga", 0.6667, 0.8333, 0.1127], ["Ga", 0.5, 0.0, 0.1127], ["Ga", 0.6667, 0.3333, 0.1127], ["Ga", 0.8333, 0.6667, 0.1127], ["Ga", 0.8333, 0.1667, 0.1127], ["N", 0.1667, 0.6667, 0.1266], ["N", 0.3333, 1.0, 0.1266], ["N", 0.1667, 0.1667, 0.1266], ["N", 0.3333, 0.5, 0.1266], ["N", 0.5, 0.8333, 0.1266], ["N", 0.5, 0.3333, 0.1266], ["N", 0.6667, 0.6667, 0.1266], ["N", 0.8333, 1.0, 0.1266], ["N", 0.6667, 0.1667, 0.1266], ["N", 0.8333, 0.5, 0.1266], ["N", 0.0, 0.8333, 0.1266], ["N", 1.0, 0.3333, 0.1266], ["Ga", 0.1667, 0.6667, 0.169], ["Ga", 0.3333, 1.0, 0.169], ["Ga", 0.1667, 0.1667, 0.169], ["Ga", 0.3333, 0.5, 0.169], ["Ga", 0.5, 0.8333, 0.169], ["Ga", 0.5, 0.3333, 0.169], ["Ga", 0.6667, 0.6667, 0.169], ["Ga", 0.8333, 1.0, 0.169], ["Ga", 0.6667, 0.1667, 0.169], ["Ga", 0.8333, 0.5, 0.169], ["Ga", 0.0, 0.8333, 0.169], ["Ga", 1.0, 0.3333, 0.169], ["N", 0.0, 0.5, 0.1829], ["N", 0.1667, 0.8333, 0.1829], ["N", 0.0, 0.0, 0.1829], ["N", 0.1667, 0.3333, 0.1829], ["N", 0.3333, 0.6667, 0.1829], ["N", 0.3333, 0.1667, 0.1829], ["N", 0.5, 0.5, 0.1829], ["N", 0.6667, 0.8333, 0.1829], ["N", 0.5, 0.0, 0.1829], ["N", 0.6667, 0.3333, 0.1829], ["N", 0.8333, 0.6667, 0.1829], ["N", 0.8333, 0.1667, 0.1829], ["Ga", 0.0, 0.5, 0.2253], ["Ga", 0.1667, 0.8333, 0.2253], ["Ga", 0.0, 0.0, 0.2253], ["Ga", 0.1667, 0.3333, 0.2253], ["Ga", 0.3333, 0.6667, 0.2253], ["Ga", 0.3333, 0.1667, 0.2253], ["Ga", 0.5, 0.5, 0.2253], ["Ga", 0.6667, 0.8333, 0.2253], ["Ga", 0.5, 0.0, 0.2253], ["Ga", 0.6667, 0.3333, 0.2253], ["Ga", 0.8333, 0.6667, 0.2253], ["Ga", 0.8333, 0.1667, 0.2253], ["N", 0.1667, 0.6667, 0.2392], ["N", 0.3333, 1.0, 0.2392], ["N", 0.1667, 0.1667, 0.2392], ["N", 0.3333, 0.5, 0.2392], ["N", 0.5, 0.8333, 0.2392], ["N", 0.5, 0.3333, 0.2392], ["N", 0.6667, 0.6667, 0.2392], ["N", 0.8333, 1.0, 0.2392], ["N", 0.6667, 0.1667, 0.2392], ["N", 0.8333, 0.5, 0.2392], ["N", 0.0, 0.8333, 0.2392], ["N", 1.0, 0.3333, 0.2392], ["H", 0.3333, 1.0, 0.2613], ["H", 0.1667, 0.1667, 0.2613], ["H", 0.3333, 0.5, 0.2613], ["H", 0.5, 0.8333, 0.2613], ["H", 0.6667, 0.6667, 0.2613], ["H", 0.6667, 0.1667, 0.2613], ["H", 0.8333, 0.5, 0.2613], ["H", 0.0, 0.8333, 0.2613], ["H", 1.0, 0.3333, 0.2613], ["O", 0.1877, 0.3292, 0.9606], ["Ga", 0.3287, 0.9822, 0.9392], ["O", 0.8457, 0.9382, 0.7374], ["O", 0.7517, 0.5669, 0.7614], ["O", 0.1622, 0.3471, 0.6451], ["O", 0.6237, 0.7026, 0.7544], ["O", 0.4492, 0.962, 0.8589], ["O", 0.6861, 0.8231, 0.9594], ["O", 0.6124, 0.3216, 0.8011], ["O", 0.9824, 0.6539, 0.9029], ["O", 0.6649, 0.6936, 0.7025], ["O", 0.6638, 0.5166, 0.9042], ["Hf", 0.8165, 0.9896, 0.9349], ["Hf", 0.6541, 0.1808, 0.9328], ["Hf", 0.1708, 0.1607, 0.9362], ["O", 0.0887, 0.6028, 0.8511], ["O", 0.3174, 0.5201, 0.7581], ["O", 0.7972, 0.1384, 0.9579], ["Ga", 0.1685, 0.016, 0.665], ["Ga", 0.9107, 0.3514, 0.7295], ["O", 0.069, 0.7665, 0.8178], ["Hf", 0.5971, 0.5235, 0.7313], ["O", 0.3857, 0.036, 0.7572], ["Hf", 0.389, 0.2099, 0.7786], ["O", 0.3001, 0.1283, 0.9611], ["O", 0.1724, 0.9938, 0.9166], ["Hf", 0.4724, 0.4552, 0.8837], ["Hf", 0.9282, 0.0913, 0.8636], ["Ga", 0.1705, 0.5836, 0.6704], ["O", 0.5377, 0.9954, 0.6483], ["Hf", 0.8309, 0.7823, 0.7663], ["O", 0.0567, 0.3747, 0.7512], ["Ga", 0.3547, 0.8582, 0.7661], ["O", 0.2059, 0.9417, 0.8624], ["O", 0.5981, 0.5795, 0.8483], ["O", 0.2343, 0.2133, 0.7536], ["O", 0.0774, 0.6677, 0.6875], ["O", 0.0878, 0.1408, 0.8343], ["O", 0.4096, 0.3972, 0.707], ["Hf", 0.867, 0.5058, 0.6779], ["O", 0.1783, 0.8228, 0.9591], ["O", 0.4899, 0.0121, 0.9595], ["O", 0.9068, 0.5153, 0.7241], ["O", 0.662, 0.9896, 0.9102], ["Ga", 0.6696, 0.656, 0.6645], ["O", 0.2813, 0.0535, 0.8082], ["O", 0.9883, 0.8052, 0.7375], ["O", 0.6358, 0.7916, 0.647], ["O", 0.7718, 0.3178, 0.9029], ["O", 0.1815, 0.0193, 0.7036], ["Ga", 0.9468, 0.5784, 0.826], ["Ga", 0.7377, 0.7705, 0.8435], ["O", 0.5351, 0.925, 0.7524], ["Ga", 0.3945, 0.0903, 0.873], ["O", 0.1694, 0.8744, 0.6468], ["O", 0.8159, 0.6435, 0.962], ["Ga", 0.5929, 0.4114, 0.8322], ["Hf", 0.2599, 0.8, 0.8396], ["O", 0.8199, 0.7799, 0.809], ["O", 0.9908, 0.0959, 0.9046], ["O", 0.8298, 0.1572, 0.6477], ["Hf", 0.0125, 0.2375, 0.6712], ["Hf", 0.2289, 0.3733, 0.7279], ["O", 0.7275, 0.9241, 0.8553], ["Ga", 0.2372, 0.322, 0.8251], ["O", 0.499, 0.5288, 0.9608], ["Hf", 0.0811, 0.9539, 0.8188], ["O", 0.5268, 0.4864, 0.6486], ["Ga", 0.6797, 0.1523, 0.671], ["Ga", 0.4927, 0.8211, 0.663], ["O", 0.5348, 0.1732, 0.694], ["Hf", 0.4931, 0.3185, 0.6761], ["Hf", 0.1336, 0.648, 0.9348], ["O", 0.6792, 0.3242, 0.6506], ["O", 0.9937, 0.0361, 0.9605], ["Hf", 0.4782, 0.8431, 0.8893], ["O", 0.8354, 0.8209, 0.9139], ["O", 0.0027, 0.4961, 0.6469], ["O", 0.3428, 0.6936, 0.8611], ["O", 0.9824, 0.2889, 0.863], ["O", 0.3381, 0.1798, 0.6494], ["O", 0.0252, 0.9709, 0.7788], ["O", 0.297, 0.6414, 0.9602], ["Hf", 0.6843, 0.6512, 0.9375], ["O", 0.1803, 0.5147, 0.9094], ["O", 0.0595, 0.1852, 0.71], ["Hf", 0.0161, 0.8495, 0.8946], ["O", 0.3224, 0.8213, 0.9131], ["O", 0.1543, 0.4436, 0.6947], ["O", 0.3963, 0.3509, 0.8079], ["O", 0.2961, 0.4094, 0.8611], ["O", 0.3073, 0.7558, 0.8003], ["O", 0.6752, 0.0495, 0.706], ["Hf", 0.5698, 0.1218, 0.7336], ["Hf", 0.1708, 0.5376, 0.7792], ["O", 0.1987, 0.7047, 0.7496], ["O", 0.8244, 0.6445, 0.6506], ["O", 0.3244, 0.3358, 0.9142], ["O", 0.6568, 0.3129, 0.9602], ["O", 0.4874, 0.629, 0.9069], ["O", 0.6781, 0.4713, 0.6961], ["O", 0.7902, 0.4984, 0.8492], ["O", 0.0028, 0.5115, 0.9605], ["O", 0.0266, 0.0536, 0.6512], ["O", 0.4647, 0.7703, 0.6998], ["Ga", 0.0604, 0.6975, 0.7266], ["O", 0.4782, 0.2862, 0.8626], ["Hf", 0.3276, 0.504, 0.9379], ["Hf", 0.1564, 0.4764, 0.8659], ["Hf", 0.633, 0.8534, 0.725], ["O", 0.4596, 0.1105, 0.9105], ["O", 0.1711, 0.4427, 0.8162], ["O", 0.5369, 0.3109, 0.7465], ["Hf", 0.0659, 0.0294, 0.7347], ["Ga", 0.8067, 0.4846, 0.8908], ["O", 0.752, 0.2625, 0.7527], ["Ga", 0.7583, 0.4106, 0.7747], ["O", 0.3236, 0.6831, 0.6468], ["O", 0.941, 0.493, 0.7914], ["O", 0.8669, 0.3118, 0.6903], ["O", 0.9413, 0.8861, 0.8579]]}, "structure_after_r2scan": {"lattice_angstrom": [[9.567, 5.524, 0.0], [-9.567, 5.524, 0.0], [0.0, 0.0, 46.102]], "sites_fractional": [["Ga", 0.001, 0.4977, 0.607], ["Ga", 0.1678, 0.8385, 0.6093], ["Ga", 0.0022, 0.0059, 0.6111], ["Ga", 0.1685, 0.3332, 0.6065], ["Ga", 0.33, 0.6653, 0.6067], ["Ga", 0.3357, 0.1672, 0.6086], ["Ga", 0.5021, 0.4974, 0.6088], ["Ga", 0.666, 0.8296, 0.6075], ["Ga", 0.503, 0.0001, 0.6087], ["Ga", 0.6704, 0.3331, 0.6098], ["Ga", 0.8378, 0.666, 0.6097], ["Ga", 0.8325, 0.1649, 0.6077], ["N", 0.165, 0.669, 0.5944], ["N", 0.3387, 0.0024, 0.5948], ["N", 0.1693, 0.1659, 0.5944], ["N", 0.3378, 0.5017, 0.5946], ["N", 0.4999, 0.8321, 0.5944], ["N", 0.5034, 0.3322, 0.5951], ["N", 0.6695, 0.664, 0.595], ["N", 0.8335, 0.9977, 0.5953], ["N", 0.6676, 0.1671, 0.5947], ["N", 0.8341, 0.4993, 0.595], ["N", 0.998, 0.8365, 0.5957], ["N", 0.9991, 0.3309, 0.5934], ["Ga", 0.1662, 0.6676, 0.5522], ["Ga", 0.3342, 0.0004, 0.5526], ["Ga", 0.1667, 0.1657, 0.5523], ["Ga", 0.3345, 0.5003, 0.5521], ["Ga", 0.5002, 0.8337, 0.5521], ["Ga", 0.5005, 0.3329, 0.5526], ["Ga", 0.6674, 0.6661, 0.5526], ["Ga", 0.8342, 0.9997, 0.5526], ["Ga", 0.6666, 0.167, 0.5524], ["Ga", 0.8329, 0.5, 0.5525], ["Ga", 0.9993, 0.834, 0.5531], ["Ga", 0.9995, 0.3329, 0.5517], ["N", 0.0, 0.5, 0.5384], ["N", 0.1667, 0.8333, 0.5384], ["N", 0.0, 0.0, 0.5384], ["N", 0.1667, 0.3333, 0.5384], ["N", 0.3333, 0.6667, 0.5384], ["N", 0.3333, 0.1667, 0.5384], ["N", 0.5, 0.5, 0.5384], ["N", 0.6667, 0.8333, 0.5384], ["N", 0.5, 0.0, 0.5384], ["N", 0.6667, 0.3333, 0.5384], ["N", 0.8333, 0.6667, 0.5384], ["N", 0.8333, 0.1667, 0.5384], ["Ga", 0.0, 0.5, 0.4959], ["Ga", 0.1667, 0.8333, 0.4959], ["Ga", 0.0, 0.0, 0.4959], ["Ga", 0.1667, 0.3333, 0.4959], ["Ga", 0.3333, 0.6667, 0.4959], ["Ga", 0.3333, 0.1667, 0.4959], ["Ga", 0.5, 0.5, 0.4959], ["Ga", 0.6667, 0.8333, 0.4959], ["Ga", 0.5, 0.0, 0.4959], ["Ga", 0.6667, 0.3333, 0.4959], ["Ga", 0.8333, 0.6667, 0.4959], ["Ga", 0.8333, 0.1667, 0.4959], ["N", 0.1667, 0.6667, 0.482], ["N", 0.3333, 1.0, 0.482], ["N", 0.1667, 0.1667, 0.482], ["N", 0.3333, 0.5, 0.482], ["N", 0.5, 0.8333, 0.482], ["N", 0.5, 0.3333, 0.482], ["N", 0.6667, 0.6667, 0.482], ["N", 0.8333, 1.0, 0.482], ["N", 0.6667, 0.1667, 0.482], ["N", 0.8333, 0.5, 0.482], ["N", 0.0, 0.8333, 0.482], ["N", 1.0, 0.3333, 0.482], ["Ga", 0.1667, 0.6667, 0.4396], ["Ga", 0.3333, 1.0, 0.4396], ["Ga", 0.1667, 0.1667, 0.4396], ["Ga", 0.3333, 0.5, 0.4396], ["Ga", 0.5, 0.8333, 0.4396], ["Ga", 0.5, 0.3333, 0.4396], ["Ga", 0.6667, 0.6667, 0.4396], ["Ga", 0.8333, 1.0, 0.4396], ["Ga", 0.6667, 0.1667, 0.4396], ["Ga", 0.8333, 0.5, 0.4396], ["Ga", 0.0, 0.8333, 0.4396], ["Ga", 1.0, 0.3333, 0.4396], ["N", 0.0, 0.5, 0.4257], ["N", 0.1667, 0.8333, 0.4257], ["N", 0.0, 0.0, 0.4257], ["N", 0.1667, 0.3333, 0.4257], ["N", 0.3333, 0.6667, 0.4257], ["N", 0.3333, 0.1667, 0.4257], ["N", 0.5, 0.5, 0.4257], ["N", 0.6667, 0.8333, 0.4257], ["N", 0.5, 0.0, 0.4257], ["N", 0.6667, 0.3333, 0.4257], ["N", 0.8333, 0.6667, 0.4257], ["N", 0.8333, 0.1667, 0.4257], ["Ga", 0.0, 0.5, 0.3833], ["Ga", 0.1667, 0.8333, 0.3833], ["Ga", 0.0, 0.0, 0.3833], ["Ga", 0.1667, 0.3333, 0.3833], ["Ga", 0.3333, 0.6667, 0.3833], ["Ga", 0.3333, 0.1667, 0.3833], ["Ga", 0.5, 0.5, 0.3833], ["Ga", 0.6667, 0.8333, 0.3833], ["Ga", 0.5, 0.0, 0.3833], ["Ga", 0.6667, 0.3333, 0.3833], ["Ga", 0.8333, 0.6667, 0.3833], ["Ga", 0.8333, 0.1667, 0.3833], ["N", 0.1667, 0.6667, 0.3694], ["N", 0.3333, 1.0, 0.3694], ["N", 0.1667, 0.1667, 0.3694], ["N", 0.3333, 0.5, 0.3694], ["N", 0.5, 0.8333, 0.3694], ["N", 0.5, 0.3333, 0.3694], ["N", 0.6667, 0.6667, 0.3694], ["N", 0.8333, 1.0, 0.3694], ["N", 0.6667, 0.1667, 0.3694], ["N", 0.8333, 0.5, 0.3694], ["N", 0.0, 0.8333, 0.3694], ["N", 1.0, 0.3333, 0.3694], ["H", 0.3333, 1.0, 0.3472], ["H", 0.1667, 0.1667, 0.3472], ["H", 0.3333, 0.5, 0.3472], ["H", 0.5, 0.8333, 0.3472], ["H", 0.6667, 0.6667, 0.3472], ["H", 0.6667, 0.1667, 0.3472], ["H", 0.8333, 0.5, 0.3472], ["H", 0.0, 0.8333, 0.3472], ["H", 1.0, 0.3333, 0.3472], ["Ga", 0.9973, 0.5006, 0.9996], ["Ga", 0.1674, 0.8339, 0.9997], ["Ga", 0.9992, 0.004, 0.0003], ["Ga", 0.1663, 0.3332, 0.0009], ["Ga", 0.3284, 0.667, 0.0006], ["Ga", 0.3327, 0.165, 0.0006], ["Ga", 0.4998, 0.5026, 0.0011], ["Ga", 0.6666, 0.832, 0.0002], ["Ga", 0.4998, 0.003, 0.9992], ["Ga", 0.6664, 0.3339, 0.9993], ["Ga", 0.8335, 0.6643, 0.0012], ["Ga", 0.8289, 0.1664, 0.9988], ["N", 0.1639, 0.6672, 0.0146], ["N", 0.3327, 0.9992, 0.0143], ["N", 0.1667, 0.1675, 0.0145], ["N", 0.3319, 0.5015, 0.0142], ["N", 0.4992, 0.8335, 0.0125], ["N", 0.4986, 0.3345, 0.0133], ["N", 0.6669, 0.6675, 0.0147], ["N", 0.8311, 0.0009, 0.0137], ["N", 0.6659, 0.1668, 0.0142], ["N", 0.8321, 0.4981, 0.0146], ["N", 0.0009, 0.8364, 0.0129], ["N", 0.9978, 0.332, 0.0126], ["Ga", 0.166, 0.6667, 0.0564], ["Ga", 0.3334, 0.9996, 0.0563], ["Ga", 0.1669, 0.1668, 0.0565], ["Ga", 0.3332, 0.5003, 0.0564], ["Ga", 0.5, 0.8338, 0.0557], ["Ga", 0.5002, 0.3334, 0.0559], ["Ga", 0.6668, 0.667, 0.0566], ["Ga", 0.833, 0.0005, 0.0561], ["Ga", 0.6667, 0.1667, 0.056], ["Ga", 0.8331, 0.4992, 0.0563], ["Ga", 0.0006, 0.834, 0.0558], ["Ga", 0.9992, 0.333, 0.0557], ["N", 0.0, 0.5, 0.0702], ["N", 0.1667, 0.8333, 0.0702], ["N", 0.0, 0.0, 0.0702], ["N", 0.1667, 0.3333, 0.0702], ["N", 0.3333, 0.6667, 0.0702], ["N", 0.3333, 0.1667, 0.0702], ["N", 0.5, 0.5, 0.0702], ["N", 0.6667, 0.8333, 0.0702], ["N", 0.5, 0.0, 0.0702], ["N", 0.6667, 0.3333, 0.0702], ["N", 0.8333, 0.6667, 0.0702], ["N", 0.8333, 0.1667, 0.0702], ["Ga", 0.0, 0.5, 0.1127], ["Ga", 0.1667, 0.8333, 0.1127], ["Ga", 0.0, 0.0, 0.1127], ["Ga", 0.1667, 0.3333, 0.1127], ["Ga", 0.3333, 0.6667, 0.1127], ["Ga", 0.3333, 0.1667, 0.1127], ["Ga", 0.5, 0.5, 0.1127], ["Ga", 0.6667, 0.8333, 0.1127], ["Ga", 0.5, 0.0, 0.1127], ["Ga", 0.6667, 0.3333, 0.1127], ["Ga", 0.8333, 0.6667, 0.1127], ["Ga", 0.8333, 0.1667, 0.1127], ["N", 0.1667, 0.6667, 0.1266], ["N", 0.3333, 1.0, 0.1266], ["N", 0.1667, 0.1667, 0.1266], ["N", 0.3333, 0.5, 0.1266], ["N", 0.5, 0.8333, 0.1266], ["N", 0.5, 0.3333, 0.1266], ["N", 0.6667, 0.6667, 0.1266], ["N", 0.8333, 1.0, 0.1266], ["N", 0.6667, 0.1667, 0.1266], ["N", 0.8333, 0.5, 0.1266], ["N", 0.0, 0.8333, 0.1266], ["N", 1.0, 0.3333, 0.1266], ["Ga", 0.1667, 0.6667, 0.169], ["Ga", 0.3333, 1.0, 0.169], ["Ga", 0.1667, 0.1667, 0.169], ["Ga", 0.3333, 0.5, 0.169], ["Ga", 0.5, 0.8333, 0.169], ["Ga", 0.5, 0.3333, 0.169], ["Ga", 0.6667, 0.6667, 0.169], ["Ga", 0.8333, 1.0, 0.169], ["Ga", 0.6667, 0.1667, 0.169], ["Ga", 0.8333, 0.5, 0.169], ["Ga", 0.0, 0.8333, 0.169], ["Ga", 1.0, 0.3333, 0.169], ["N", 0.0, 0.5, 0.1829], ["N", 0.1667, 0.8333, 0.1829], ["N", 0.0, 0.0, 0.1829], ["N", 0.1667, 0.3333, 0.1829], ["N", 0.3333, 0.6667, 0.1829], ["N", 0.3333, 0.1667, 0.1829], ["N", 0.5, 0.5, 0.1829], ["N", 0.6667, 0.8333, 0.1829], ["N", 0.5, 0.0, 0.1829], ["N", 0.6667, 0.3333, 0.1829], ["N", 0.8333, 0.6667, 0.1829], ["N", 0.8333, 0.1667, 0.1829], ["Ga", 0.0, 0.5, 0.2253], ["Ga", 0.1667, 0.8333, 0.2253], ["Ga", 0.0, 0.0, 0.2253], ["Ga", 0.1667, 0.3333, 0.2253], ["Ga", 0.3333, 0.6667, 0.2253], ["Ga", 0.3333, 0.1667, 0.2253], ["Ga", 0.5, 0.5, 0.2253], ["Ga", 0.6667, 0.8333, 0.2253], ["Ga", 0.5, 0.0, 0.2253], ["Ga", 0.6667, 0.3333, 0.2253], ["Ga", 0.8333, 0.6667, 0.2253], ["Ga", 0.8333, 0.1667, 0.2253], ["N", 0.1667, 0.6667, 0.2392], ["N", 0.3333, 1.0, 0.2392], ["N", 0.1667, 0.1667, 0.2392], ["N", 0.3333, 0.5, 0.2392], ["N", 0.5, 0.8333, 0.2392], ["N", 0.5, 0.3333, 0.2392], ["N", 0.6667, 0.6667, 0.2392], ["N", 0.8333, 1.0, 0.2392], ["N", 0.6667, 0.1667, 0.2392], ["N", 0.8333, 0.5, 0.2392], ["N", 0.0, 0.8333, 0.2392], ["N", 1.0, 0.3333, 0.2392], ["H", 0.3333, 1.0, 0.2613], ["H", 0.1667, 0.1667, 0.2613], ["H", 0.3333, 0.5, 0.2613], ["H", 0.5, 0.8333, 0.2613], ["H", 0.6667, 0.6667, 0.2613], ["H", 0.6667, 0.1667, 0.2613], ["H", 0.8333, 0.5, 0.2613], ["H", 0.0, 0.8333, 0.2613], ["H", 1.0, 0.3333, 0.2613], ["O", 0.1942, 0.3346, 0.9607], ["Ga", 0.3355, 0.9878, 0.9388], ["O", 0.8446, 0.9401, 0.7376], ["O", 0.7503, 0.5686, 0.7617], ["O", 0.1604, 0.3477, 0.6452], ["O", 0.622, 0.7035, 0.7545], ["O", 0.4533, 0.9684, 0.8584], ["O", 0.6914, 0.8303, 0.9596], ["O", 0.6143, 0.3266, 0.8012], ["O", 0.9871, 0.6634, 0.9032], ["O", 0.666, 0.6954, 0.7026], ["O", 0.6675, 0.522, 0.9043], ["Hf", 0.8218, 0.9961, 0.935], ["Hf", 0.6602, 0.1875, 0.9328], ["Hf", 0.1765, 0.1663, 0.936], ["O", 0.0912, 0.6075, 0.8513], ["O", 0.3156, 0.5202, 0.7581], ["O", 0.8023, 0.1443, 0.9582], ["Ga", 0.1699, 0.0165, 0.6649], ["Ga", 0.9091, 0.349, 0.7297], ["O", 0.0695, 0.7719, 0.8188], ["Hf", 0.5965, 0.5252, 0.7314], ["O", 0.3859, 0.038, 0.7576], ["Hf", 0.3891, 0.2129, 0.7788], ["O", 0.3051, 0.1345, 0.9611], ["O", 0.1759, 0.9968, 0.9172], ["Hf", 0.4757, 0.4596, 0.8833], ["Hf", 0.9266, 0.0945, 0.8638], ["Ga", 0.168, 0.5809, 0.6704], ["O", 0.5358, 0.9937, 0.6487], ["Hf", 0.83, 0.784, 0.7662], ["O", 0.0547, 0.3739, 0.7516], ["Ga", 0.3536, 0.8597, 0.7663], ["O", 0.209, 0.9479, 0.863], ["O", 0.6014, 0.5828, 0.8479], ["O", 0.2332, 0.2137, 0.7537], ["O", 0.0752, 0.6646, 0.6878], ["O", 0.0856, 0.1441, 0.8343], ["O", 0.4091, 0.3977, 0.7077], ["Hf", 0.865, 0.5038, 0.6782], ["O", 0.1866, 0.8288, 0.9594], ["O", 0.4958, 0.0203, 0.9598], ["O", 0.9043, 0.5135, 0.7247], ["O", 0.6693, 0.0007, 0.9104], ["Ga", 0.6697, 0.6555, 0.6648], ["O", 0.2815, 0.0571, 0.8085], ["O", 0.9855, 0.8051, 0.7367], ["O", 0.6343, 0.7904, 0.6473], ["O", 0.7791, 0.3272, 0.9035], ["O", 0.1845, 0.0235, 0.7035], ["Ga", 0.9499, 0.5829, 0.826], ["Ga", 0.7374, 0.7739, 0.8434], ["O", 0.5341, 0.9255, 0.7528], ["Ga", 0.3993, 0.0959, 0.8728], ["O", 0.1703, 0.8737, 0.6471], ["O", 0.8177, 0.649, 0.9621], ["Ga", 0.6015, 0.4166, 0.8327], ["Hf", 0.2624, 0.8054, 0.8397], ["O", 0.8201, 0.7879, 0.809], ["O", 0.9957, 0.0986, 0.9042], ["O", 0.8283, 0.1556, 0.6479], ["Hf", 0.0111, 0.2366, 0.6712], ["Hf", 0.2271, 0.3727, 0.7283], ["O", 0.7201, 0.9208, 0.8574], ["Ga", 0.2366, 0.3256, 0.8248], ["O", 0.5026, 0.536, 0.961], ["Hf", 0.0807, 0.959, 0.8185], ["O", 0.5267, 0.4858, 0.6489], ["Ga", 0.6779, 0.1512, 0.6713], ["Ga", 0.491, 0.8193, 0.6634], ["O", 0.5355, 0.1745, 0.6943], ["Hf", 0.4917, 0.3186, 0.6767], ["Hf", 0.1405, 0.6557, 0.9345], ["O", 0.6788, 0.3235, 0.6508], ["O", 0.9987, 0.0435, 0.9607], ["Hf", 0.4887, 0.8516, 0.8882], ["O", 0.8389, 0.8269, 0.9141], ["O", 0.0003, 0.4938, 0.647], ["O", 0.346, 0.7001, 0.8611], ["O", 0.9868, 0.2929, 0.8641], ["O", 0.3391, 0.1802, 0.6494], ["O", 0.0264, 0.9707, 0.7782], ["O", 0.3009, 0.645, 0.9604], ["Hf", 0.6875, 0.6573, 0.9373], ["O", 0.185, 0.5215, 0.9093], ["O", 0.0564, 0.1845, 0.7101], ["Hf", 0.0197, 0.8578, 0.8943], ["O", 0.3347, 0.8295, 0.9133], ["O", 0.1524, 0.4421, 0.6949], ["O", 0.3935, 0.3521, 0.8075], ["O", 0.2997, 0.4142, 0.8607], ["O", 0.3065, 0.7574, 0.8004], ["O", 0.6745, 0.0493, 0.7062], ["Hf", 0.5689, 0.1223, 0.734], ["Hf", 0.1696, 0.5391, 0.779], ["O", 0.1961, 0.7064, 0.75], ["O", 0.824, 0.644, 0.6508], ["O", 0.3284, 0.341, 0.9139], ["O", 0.6638, 0.3191, 0.9605], ["O", 0.4925, 0.6336, 0.9069], ["O", 0.6774, 0.4723, 0.6962], ["O", 0.7943, 0.5027, 0.8496], ["O", 0.0099, 0.521, 0.9605], ["O", 0.0269, 0.0539, 0.6513], ["O", 0.4631, 0.7697, 0.7003], ["Ga", 0.0576, 0.6963, 0.7266], ["O", 0.4835, 0.2916, 0.8627], ["Hf", 0.3315, 0.5095, 0.9374], ["Hf", 0.16, 0.4817, 0.8657], ["Hf", 0.6324, 0.8542, 0.7253], ["O", 0.4656, 0.1179, 0.9103], ["O", 0.1709, 0.4472, 0.8164], ["O", 0.538, 0.3117, 0.7466], ["Hf", 0.0654, 0.0299, 0.7344], ["Ga", 0.8126, 0.4934, 0.8913], ["O", 0.751, 0.2617, 0.7532], ["Ga", 0.7594, 0.4129, 0.7743], ["O", 0.3221, 0.6818, 0.647], ["O", 0.9423, 0.4977, 0.7913], ["O", 0.8646, 0.3104, 0.6906], ["O", 0.9411, 0.8923, 0.8578]]}, "definitions": "The barrier for holes is the channel's valence edge less the insulator's, and that for electrons is the insulator's conduction edge less the channel's. By our own rule, the glass's valence edge passes over one filled level for every 20 anions, which in oxides usually puts it 0.2 to 0.7 eV under the highest, and with nitrogen can put it further. Its conduction edge passes over up to as many empty levels that are spread over fewer than ten atoms.", "notes_on_the_results": {"known_limit": "Against 12 measured cases on GaN and SiC, ten of this method's conduction edges were within about 0.8 eV, as often high as low. MgO's was about 3 eV too low, and that of an oxide of Al and Ti 1.5 eV too high. So a change in the barrier for electrons between insulators was no better than predicting none. "}, "run_times": ["r²SCAN and HSE06 on the channel's crystal (4 atoms): 11 s on 16 vCPUs (Intel Xeon).", "melt, quench and vibrations of the glass with PET-MAD, 6 runs (112 atoms): 1,640 to 2,486 s each on 4 vCPUs (AMD EPYC).", "r²SCAN relaxation of the glass in the DFT code, 6 runs (112 atoms): 163 to 326 s each on 16 vCPUs (AMD EPYC, Intel Xeon).", "levels of the glass in the DFT code, once with HSE06 and twice with dielectric-dependent PBE0, 6 runs (112 atoms): 487 to 642 s each on 16 vCPUs (AMD EPYC).", "melt and quench of the insulator on the channel with PET-MAD, 10 runs (289 atoms): 769 to 1,496 s each on 16 vCPUs (AMD EPYC, Intel Xeon).", "r²SCAN relaxation of the stack in the DFT code, 10 runs (379 atoms): 390 to 1,091 s each on 16 vCPUs (AMD EPYC)."]}